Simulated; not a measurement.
{"formula": "Ca2NpO5", "space_group": "C2/c", "property": "effective masses", "method": {"name": "r²SCAN without spin–orbit coupling or phonons, as the bare bands' conductivity masses, averaged over each edge's carriers at 300 K", "program": "The DFT code and BoltzTraP2 26.3.1"}, "notes": ["A carrier's mass is the harmonic mean over directions.", "The distance to the next band is the least at one k-point, among the states within 0.1 eV of the edge.", "A density-of-states mass is that of one band with both spins which would hold as many carriers.", "The moments are held in their order, which a real crystal may have lost at 300 K. Another order, even of nearly the same energy, can halve or double a heavy mass.", "Values are capped at 50 mₑ. A heavier mass is only rough, and the interpolation's noise can make it far too light.", "In reality an actinide's 5f bands are much changed by spin–orbit coupling and by correlation, which are left out, so the figures for any edge that is made of them are only a rough guide.", "Coordinates of k are in the reciprocal axes of the conventional cell.", "The remaining notes are on the crystal's structure and ground state.", "A partly filled 5f shell has several states in r²SCAN, and a calculation can end in one that is up to 0.1 eV per atom above the lowest, with another gap and another ranking of the magnetic orders.", "The ground state's moments on neptunium are the spins alone, without the orbital moments that spin–orbit coupling brings. The real moments on neptunium, and their order, may be quite different, or they may vanish.", "r²SCAN puts the filled 5f levels of neptunium too high and the empty ones too low, so the real gap may be much wider than r²SCAN's, as it was by 1.5 to 2 eV in our tests of three dioxides.", "With spin–orbit coupling a gap in r²SCAN is usually too narrow, so it needn't be nearer the real one than the gap without.", "r²SCAN can choose the wrong magnetic order, or give one to a crystal that really has none."], "caution": "Some of these results are doubtful; see the notes after them.", "values": {"electron_mass_mₑ": 4.8, "electron_masses_by_direction_mₑ": {"along c": 1.7, "along b": 43, "normal to the bc plane": "over 50"}, "electron_density_of_states_mass_mₑ": 6.5, "effective_density_of_conduction_states_at_300_K_per_cm3": 4.1e+20, "conduction_bottom_at": "zone-boundary point k = (1, 0, 0)", "distance_to_the_next_conduction_band_of_its_spin_eV": 0.02, "distance_to_the_conduction_bottom_of_the_other_spin_eV": 0.14, "hole_mass_mₑ": "over 50", "hole_masses_by_direction_mₑ": {"along c": "over 50", "along b": "over 50", "normal to the bc plane": "over 50"}, "hole_density_of_states_mass_mₑ": 31, "effective_density_of_valence_states_at_300_K_per_cm3": 4.4e+21, "valence_top_at": "Γ", "distance_to_the_next_valence_band_of_its_spin_eV": 0.0, "distance_to_the_valence_top_of_the_other_spin_eV": 0.59}, "structure": {"cell": {"a": 11.9, "b": 5.603, "c": 7.922, "beta": 114.46}, "sites": [["Ca", "8f", 0.1375, 0.4996, 0.2563], ["Np", "4a", 0, 0, 0], ["O", "4e", 0, 0.1843, 0.25], ["O", "8f", 0.072, 0.3088, 0.9604], ["O", "8f", 0.1667, 0.1393, 0.6436]], "relaxed_in": "r²SCAN", "starting_structure": "a calculated one from the Alexandria database"}, "ground_state": {"method": "r²SCAN", "program": "dft", "energy_above_hull_meV_per_atom": 13, "magnetic_order": "ferromagnetic", "kind_of_order_is_decided_in_this_method": false}, "notes_on_the_results": {"notes": ["Electrons, whose edge lies at the zone-boundary point k = (1, 0, 0): 1.70 mₑ along c, 43.2 along b and 98 normal to the bc plane, with a harmonic mean of 4.81. Their density-of-states mass, that of one band with both spins which would hold as many carriers as all their valleys do, is 6.45 mₑ. At the edge's own wavevector, the next band of its spin lies 0.08 eV higher. Among the states within 0.1 eV of the edge, that vertical distance falls to about 0.02 eV. The other spin's edge lies about 0.14 eV higher.", "The valence band comes within 0.02 eV of its top at the zone-boundary point k = (1, 0, 0) too.", "Holes, whose edge lies at Γ: 130 mₑ along c, 1600 along b and 4000 normal to the bc plane, with a harmonic mean of 350. Their band comes within 0.02 eV of that edge at the zone-boundary point k = (1, 0, 0), where the gap counts as direct. Their density-of-states mass, that of one band with both spins which would hold as many carriers as all their valleys do, is 31.1 mₑ. At the edge's own wavevector, the next band of its spin lies 0.03 eV lower. Among the states within 0.1 eV of the edge, that vertical distance falls to zero. The other spin's edge lies about 0.59 eV lower.", "HSE06 puts the valence top at zone-boundary point k = (1, 0, 0), so the holes' masses may differ from these.", "The gap of these bands, 1.93 eV, is well under HSE06's, 3.83, so their edges may be other states than the real ones, or have other shapes.", "A check of the slopes at some points suggests that the interpolation makes the holes about 10% too heavy.", "The remaining notes are on the crystal's structure and ground state.", "The crystal lies 13 meV per atom above another structure of this formula, one built by analogy in space group P2_1/c.", "The magnetic order is undecided, since the lowest states are too close to rank with confidence.", "The gap depends on the order: in r²SCAN and on the same k-points, another state, with opposed spins and no net moment, has a gap that is 0.11 eV wider."], "on_the_method": {"known_error": "We have no test on magnets or on bands as narrow as its electrons' and holes', whose masses depend strongly on the functional, and whose real carriers often hop as small polarons."}}, "run_times": {"this_property": ["r²SCAN single point with band energies, 5 runs (16 atoms, 200 k-points, spin-polarised): from 42 s (bands at 72 k-points) to 1.8 min (bands at 320 k-points) on 16 vCPUs (Intel Xeon), summing to 7.1 min.", "BoltzTraP2, band interpolation and Boltzmann transport (16 atoms, 12 bands, 578 irreducible k-points): 8 s on 4 vCPUs (Intel Xeon).", "Together these used 1.9 vCPU-hours."]}}